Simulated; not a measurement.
{"property": "hyperfine couplings of a paramagnetic defect, as ESR and ENDOR would see them", "host": "zinc-blende GaP", "formula": "GaP", "defect": "a vacancy of Ga next to a vacancy of P", "symbol": "v_Ga–v_P", "charge": 2, "spin_S": "1", "method": "Every coupling is calculated by DFT, and not measured, in the plane-wave PAW program VASP 6.6.1 (a patched build), with the tensors as in Szász, Hornos, Marsman and Gali (Phys. Rev. B 88, 075202). Each is under its method's name: the screened hybrid HSE06; DD-PBE0, an unscreened hybrid with a share of 1/ε∞ = 0.107 of exact exchange (with ε∞ from r²SCAN in our DFT code); the meta-GGA r²SCAN; or the GGA PBEsol. With less exact exchange a trapped carrier tends to spread further. The cell has 216 sites, on r²SCAN's lattice from our DFT code, with one mean-value k-point, a cutoff of 280 eV and the PAW files Ga_GW and P_GW. The starting structure and the spin came from an earlier search over sites, shapes and spins, in r²SCAN and HSE06 in our DFT code. HSE06 relaxed it at that spin, aiming at forces under 0.05 eV/Å. Each method was then made self-consistent at that one structure and spin, from HSE06's orbitals. To show the one k-point's error, which is probably smaller in the hybrids, PBEsol was also run on a 2×2×2 Monkhorst–Pack mesh. It leaves out the frozen core's polarisation at Ga and P. No quadrupole coupling is given for Ga, as the field gradient there depends too much on the PAW file or on spin–orbit coupling. The calculation is scalar-relativistic, with no spin–orbit coupling, and so has no g shift and no orbital term. It has no vibrations either. Nuclear spins, moments and abundances are from EasySpin's table, after Stone (IAEA INDC(NDS)-0658 and 0650).", "lab_check": "For nuclei other than transition-metal guests' own, the method passed its check against 73 measured couplings of 45 centres: HSE06's median error in a coupling's size was 7%, with 65 within 30%. DD-PBE0's was 7%, r²SCAN's 10% and PBEsol's 19%. HSE06's median error in 16 measured quadrupole couplings' sizes was 8%, and 58 of 71 centres had the point group of their source's model. Signs weren't checked, and many of the measured values were read from abstracts or from others' tables. Another 8 measured centres have no finished calculation.", "known_error": "In tests in HSE06 on a few centres, the largest coupling of the atom with the most spin changed by up to 7% in a cell twice as large (5 centres, in SiC, AlN, Si₃N₄ and HfO₂), by up to 3% with a higher cutoff and finer grids (9 centres), and by under 1% when relaxed further (10). In the first two of those tests, weaker couplings changed by up to 11% and 6%. All of those were at the Γ point. For five more centres in smaller cells of InGaZnO₄, In₂O₃ and ZnO, three of them at a mean-value point, the higher cutoff and finer grids changed none by over 4%. In narrower gaps the spin reaches further, and the errors are larger: for Se⁺ in Si, in PBEsol, 512 sites on a mesh changed the nearest Si's coupling by about 20%, and a weaker one by over a factor of two. Each PAW file was tested on a few small radicals or free ions, against all-electron X2C in PySCF in the same functional, with the coupling's operator by our own code. Each isotope below has VASP's error in a for the worst test with s-like spin, and for the worst with pure p or d spin, whose a comes from polarisation alone, where there was such a test. Those errors are percentages of the all-electron HSE06 value, and a positive one lies on the side away from zero. With p or d spin, much of r²SCAN's and PBEsol's difference from HSE06 in a is this error in the core's treatment, so b and the atoms' spins compare the functionals more fairly. The field gradients weren't tested in that way. Quadrupole couplings of B, Zn, Ga, Ge and In may be somewhat off. Searching 61 defects again, with three times the random moves, found a lower state at 7 of their 183 stable charges (4%).", "definitions": "Couplings are for H = S·A·I, with the state's whole spin S, and include the sign of the isotope's magnetic moment. The isotropic part a is the contact term. The axial part b is half of the dipolar principal value of largest size, so an axial tensor has a + 2b along its axis and a − b across it. At g = 2, 28.0 MHz splits a line by 1 mT. Vzz is the electric field gradient's principal value of largest size, and η is |Vxx − Vyy|/|Vzz|. In the methods other than HSE06, b and Vzz are from the principal values whose axes lie nearest to HSE06's. An atom's spin is the net spin, in electrons, of all the space that is nearer to it than to any other atom, so a vacancy's is shared among its neighbours. The parts by angular momentum are those within its PAW sphere, which misses much of a diffuse orbital and can take in some of a neighbour's. Places are in Å from the defect's middle. They and the axes are in the Cartesian frame of the primitive cell below. A small v is a vacancy.", "structure_in_HSE06": {"in_words": "A 4-fold site of Ga is empty. A 4-fold site of P is empty. The two empty sites are 2.36 Å apart.", "atoms_as_element_x_y_z_spin": ["P -1.97 -0.56 1.97 0.42", "P 0.56 1.97 1.98 0.42", "P -2.03 2.03 -0.62 0.56", "Ga 2.34 -2.34 0.98 0.00", "Ga -0.98 -2.34 -2.34 0.00", "Ga 2.34 0.98 -2.34 0.00"]}, "spin_on_all_atoms_by_element": {"HSE06": {"Ga": 0.19, "P": 1.81}, "DD-PBE0": {"Ga": 0.22, "P": 1.78}, "r²SCAN": {"Ga": 0.18, "P": 1.82}, "PBEsol": {"Ga": 0.27, "P": 1.74}, "PBEsol on the mesh": {"Ga": 0.26, "P": 1.74}}, "isotopes": {"³¹P": {"I": "1/2", "γ/2π_MHz/T": 17.251, "natural_abundance_percent": 100.0, "tests_on_radicals": {"with s-like spin": {"all_electron_a_in_HSE06_MHz": 1159, "VASP's_error_percent": {"HSE06": 2, "r²SCAN": -4, "PBEsol": 3}}, "with pure p spin": {"all_electron_a_in_HSE06_MHz": 131, "VASP's_error_percent": {"HSE06": 14, "r²SCAN": -21, "PBEsol": 31}}, "VASP's_error_in_b_in_HSE06_percent": -1}}, "⁶⁹Ga": {"I": "3/2", "γ/2π_MHz/T": 10.248, "Q_barn": 0.171, "natural_abundance_percent": 60.108, "tests_on_radicals": {"with s-like spin": {"all_electron_a_in_HSE06_MHz": 1783, "VASP's_error_percent": {"HSE06": 1, "r²SCAN": -4, "PBEsol": 1}}, "with pure p spin": {"all_electron_a_in_HSE06_MHz": -310, "VASP's_error_percent": {"HSE06": 6, "r²SCAN": 39, "PBEsol": 2}}, "VASP's_error_in_b_in_HSE06_percent": 3}}}, "about_the_shells": "No symmetry was imposed on the runs. The approximate point group has those of the crystal's operations that keep the nearby atoms within 0.07 Å (0.2 Å in a flexible network, if its bonds match), and the main spins and their couplings within 15%, in HSE06 or on a mesh if one was run. Spins and tensors are averaged over it, since the supercell and its k-point often have less symmetry than the defect. Where they split like nuclei by more than that, the group found is too low. A shell is the nuclei of one element that lie about as far from the defect's middle and whose principal values match within about 5% of the largest, by symmetry or by chance. Its values are their mean, and its place, neighbours and axis are those of one of them. Only the defect's own atoms, those with the most spin and the most strongly coupled are given, and none that lies nearly as close to the defect's image in the next cell. The values are for one frozen structure, whose spin can be gathered on fewer atoms than ESR finds. A real centre that hops or tunnels between like distortions shows their average, and one on another of the host's sites may differ.", "approximate_point_group": "Cs", "shells": [{"nucleus": "³¹P", "count": 1, "role": "the one with the most spin in HSE06", "place_Å": "-2.03 2.03 -0.62", "neighbours": "3 Ga at 2.35 to 2.36 Å", "spin_on_each_atom": {"HSE06": 0.558, "DD-PBE0": 0.515, "r²SCAN": 0.531, "PBEsol": 0.443, "PBEsol on the mesh": 0.415}, "spin_in_its_sphere_in_HSE06": {"s": 0.027, "p": 0.293, "d": -0.001}, "isotropic_a_MHz": {"HSE06": 233, "DD-PBE0": 203, "r²SCAN": 260, "PBEsol": 196, "PBEsol on the mesh": 179}, "axial_b_MHz": {"HSE06": 92.9, "DD-PBE0": 85.3, "r²SCAN": 86.7, "PBEsol": 71.6, "PBEsol on the mesh": 67.4}, "principal_values_in_HSE06_MHz": [419, 142, 140], "axis_of_b_in_HSE06": "0.57 -0.57 0.60"}, {"nucleus": "³¹P", "count": 2, "place_Å": "0.56 1.97 1.98", "from_the_nearest_atom_with_the_most_spin_Å": 3.67, "neighbours": "3 Ga at 2.35 to 2.36 Å", "spin_on_each_atom": {"HSE06": 0.417, "DD-PBE0": 0.385, "r²SCAN": 0.39, "PBEsol": 0.331, "PBEsol on the mesh": 0.34}, "spin_in_its_sphere_in_HSE06": {"s": 0.028, "p": 0.222}, "isotropic_a_MHz": {"HSE06": 252, "DD-PBE0": 217, "r²SCAN": 259, "PBEsol": 195, "PBEsol on the mesh": 201}, "axial_b_MHz": {"HSE06": 69.8, "DD-PBE0": 63.7, "r²SCAN": 63.5, "PBEsol": 52.8, "PBEsol on the mesh": 54.0}, "principal_values_in_HSE06_MHz": [392, 183, 181], "axis_of_b_in_HSE06": "0.62 0.58 0.53"}, {"nucleus": "³¹P", "count": 2, "place_Å": "-4.76 2.04 -3.39", "from_the_nearest_atom_with_the_most_spin_Å": 3.89, "neighbours": "4 Ga at 2.36 to 2.37 Å", "spin_on_each_atom": {"HSE06": 0.039, "DD-PBE0": 0.04, "r²SCAN": 0.041, "PBEsol": 0.039, "PBEsol on the mesh": 0.043}, "spin_in_its_sphere_in_HSE06": {"s": 0.002, "p": 0.023}, "isotropic_a_MHz": {"HSE06": 18.0, "DD-PBE0": 16.4, "r²SCAN": 21.5, "PBEsol": 17.1, "PBEsol on the mesh": 14.5}, "axial_b_MHz": {"HSE06": 7.72, "DD-PBE0": 7.86, "r²SCAN": 7.91, "PBEsol": 7.38, "PBEsol on the mesh": 8.22}, "principal_values_in_HSE06_MHz": [33.5, 10.6, 10.0], "axis_of_b_in_HSE06": "0.65 -0.40 0.65"}, {"nucleus": "³¹P", "count": 1, "place_Å": "-4.76 4.76 -0.67", "from_the_nearest_atom_with_the_most_spin_Å": 3.87, "neighbours": "4 Ga at 2.36 to 2.37 Å", "spin_on_each_atom": {"HSE06": 0.037, "DD-PBE0": 0.039, "r²SCAN": 0.04, "PBEsol": 0.041, "PBEsol on the mesh": 0.041}, "spin_in_its_sphere_in_HSE06": {"s": 0.002, "p": 0.023}, "isotropic_a_MHz": {"HSE06": 15.6, "DD-PBE0": 14.6, "r²SCAN": 19.5, "PBEsol": 15.8, "PBEsol on the mesh": 13.5}, "axial_b_MHz": {"HSE06": 7.57, "DD-PBE0": 8.01, "r²SCAN": 8.02, "PBEsol": 7.96, "PBEsol on the mesh": 8.09}, "principal_values_in_HSE06_MHz": [30.8, 8.25, 7.88], "axis_of_b_in_HSE06": "0.65 -0.65 0.39"}, {"nucleus": "³¹P", "count": 2, "place_Å": "-4.75 -3.38 2.04", "from_the_nearest_atom_with_the_most_spin_Å": 6.61, "neighbours": "4 Ga at 2.36 to 2.38 Å", "spin_on_each_atom": {"HSE06": 0.04, "DD-PBE0": 0.042, "r²SCAN": 0.042, "PBEsol": 0.042, "PBEsol on the mesh": 0.039}, "spin_in_its_sphere_in_HSE06": {"s": 0.002, "p": 0.025}, "isotropic_a_MHz": {"HSE06": 12.2, "DD-PBE0": 10.4, "r²SCAN": 16.2, "PBEsol": 11.0, "PBEsol on the mesh": 12.6}, "axial_b_MHz": {"HSE06": 8.33, "DD-PBE0": 8.65, "r²SCAN": 8.59, "PBEsol": 8.48, "PBEsol on the mesh": 7.58}, "principal_values_in_HSE06_MHz": [28.8, 4.07, 3.62], "axis_of_b_in_HSE06": "0.67 0.67 -0.32"}, {"nucleus": "⁶⁹Ga", "count": 1, "place_Å": "-3.40 3.40 0.71", "from_the_nearest_atom_with_the_most_spin_Å": 2.35, "neighbours": "4 P at 2.35 to 2.37 Å", "spin_on_each_atom": {"HSE06": 0.006, "DD-PBE0": 0.007, "r²SCAN": 0.004, "PBEsol": 0.01, "PBEsol on the mesh": 0.009}, "spin_in_its_sphere_in_HSE06": {"s": -0.003, "p": -0.003, "d": 0.008}, "isotropic_a_MHz": {"HSE06": -25.7, "DD-PBE0": -21.5, "r²SCAN": -22.7, "PBEsol": -15.1, "PBEsol on the mesh": -14.9}, "axial_b_MHz": {"HSE06": 1.04, "DD-PBE0": 1.13, "r²SCAN": 0.94, "PBEsol": 1.09, "PBEsol on the mesh": 1.1}, "principal_values_in_HSE06_MHz": [-27.6, -26.0, -23.7], "axis_of_b_in_HSE06": "0.67 -0.67 -0.30"}, {"nucleus": "³¹P", "count": 2, "place_Å": "-2.04 -3.38 4.75", "from_the_nearest_atom_with_the_most_spin_Å": 7.63, "neighbours": "4 Ga at 2.36 to 2.37 Å", "spin_on_each_atom": {"HSE06": 0.033, "DD-PBE0": 0.035, "r²SCAN": 0.035, "PBEsol": 0.036, "PBEsol on the mesh": 0.037}, "spin_in_its_sphere_in_HSE06": {"s": 0.002, "p": 0.019}, "isotropic_a_MHz": {"HSE06": 14.0, "DD-PBE0": 13.1, "r²SCAN": 17.5, "PBEsol": 14.1, "PBEsol on the mesh": 12.3}, "axial_b_MHz": {"HSE06": 6.53, "DD-PBE0": 6.88, "r²SCAN": 6.85, "PBEsol": 6.9, "PBEsol on the mesh": 7.18}, "principal_values_in_HSE06_MHz": [27.1, 7.65, 7.3], "axis_of_b_in_HSE06": "0.44 0.66 -0.61"}, {"nucleus": "⁶⁹Ga", "count": 2, "place_Å": "-3.38 0.69 3.38", "from_the_nearest_atom_with_the_most_spin_Å": 4.43, "neighbours": "4 P at 2.35 to 2.37 Å", "spin_on_each_atom": {"HSE06": 0.004, "DD-PBE0": 0.006, "r²SCAN": 0.003, "PBEsol": 0.008, "PBEsol on the mesh": 0.008}, "spin_in_its_sphere_in_HSE06": {"s": -0.003, "p": -0.002, "d": 0.007}, "isotropic_a_MHz": {"HSE06": -21.8, "DD-PBE0": -17.6, "r²SCAN": -19.5, "PBEsol": -11.9, "PBEsol on the mesh": -12.2}, "axial_b_MHz": {"HSE06": 0.81, "DD-PBE0": 0.92, "r²SCAN": 0.75, "PBEsol": 0.97, "PBEsol on the mesh": 0.96}, "principal_values_in_HSE06_MHz": [-23.3, -22.0, -20.2]}], "zero_field_splitting": {"about": "It's for H = D(Sz² − S(S+1)/3) + E(Sx² − Sy²), and has only the electrons' magnetic dipole interaction, in one spin-polarised determinant. That leaves out spin–orbit coupling, which matters beside heavier atoms, or where two spins share one atom or a diatomic. It isn't corrected for spin contamination, which can change it by tens of per cent. A D or an E under about 150 MHz can be wholly the supercell's, and where E is near D/3, D's sign means little. Unless symmetry makes it zero, a small E beside a large D is rough, and is given only as a bound. It missed its check against 8 measured centres in diamond, SiC and h-BN: HSE06's median error in D's size was 42%, with 6 too large, and PBEsol's was 23%.", "D_MHz": {"HSE06": 832, "DD-PBE0": 767, "r²SCAN": 781, "PBEsol": 673}, "size_of_E_MHz": {"HSE06": 122, "DD-PBE0": 87, "r²SCAN": 102, "PBEsol": 49}, "axis_in_HSE06": "-0.57 0.57 0.60"}, "agreement_between_methods": {"about": "Each is against HSE06. The overlap is 1 − Σ|s − s′|/Σ(|s| + |s′|) over all atoms, and is 1 where their spins are the same. The counts and the mean are over the shells above that have a principal value of 5 MHz or more in HSE06, and the mean is of the changes' sizes, in the principal value whose axis lies nearest to that of HSE06's largest.", "DD-PBE0": {"overlap_of_the_atoms'_spins": 0.95, "shells_with_the_same_sign_of_a": "8 of 8", "same_strongest_shell": true, "mean_change_in_the_largest_principal_value_percent": 8}, "r²SCAN": {"overlap_of_the_atoms'_spins": 0.95, "shells_with_the_same_sign_of_a": "8 of 8", "same_strongest_shell": true, "mean_change_in_the_largest_principal_value_percent": 10}, "PBEsol": {"overlap_of_the_atoms'_spins": 0.86, "shells_with_the_same_sign_of_a": "8 of 8", "same_strongest_shell": true, "mean_change_in_the_largest_principal_value_percent": 17}}, "host_crystal": {"space_group": "F-43m", "primitive_cell_Å": ["2.7260 -2.7260 0.0000", "-2.7260 0.0000 -2.7260", "2.7260 2.7260 0.0000"], "supercell_matrix": [[-3, -6, -3], [-3, 0, 3], [-3, 0, -3]], "nearest_image_Å": 16.4}, "run_times": ["a rough start in PBEsol or PBEsol+U, an HSE06 relaxation, and the couplings in HSE06 and then in the three other methods, and in PBEsol on a mesh, in VASP (214 atoms): 4,852 s on 32 vCPUs (AMD EPYC)."]}